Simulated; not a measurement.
{"material": "amorphous B₀.₉Zn₀.₁O₁.₄₅ on Si", "family": "amorphous insulators on silicon, germanium and other cubic channels", "design": {"channel": "Si", "host": "B", "guest": "Zn", "share": 0.1, "nitrogen": 0}, "what": "one cell of amorphous B₀.₉Zn₀.₁O₁.₄₅", "formula": "Zn5B48O77", "method": "Quenched from the melt with the learned potential PET-MAD, which also gave the vibrations, and relaxed with its cell in r²SCAN (our DFT code). The gap with vibrations is from one snapshot, so its difference from the gap at rest is noisy. A gap is at Γ. It passes over one filled level for every 20 anions, and up to as many empty ones that are spread over fewer than ten atoms. The optical permittivity is from r²SCAN in VASP.", "check_against_measurements": {"summary": "This method failed its check, against internal photoemission from one group on 12 channels and photoemission from seven groups on silicon. Between channels, a change in the insulator's conduction edge over the channel's valence edge was 0.68 eV off (root mean square), where 0.5 was allowed and predicting no change gives 0.70. A change of insulator was 0.69 eV off for electrons, against 0.64, and 0.87 for holes, against 0.92. Without silica, both were about twice as far off as predicting no change. Against internal photoemission, the conduction edges of insulators other than silica lay 0.5 eV too low on silicon, on average, and 0.5 eV too high on germanium. Barriers for holes were 0.7 eV too high on average, and Al₂O₃'s and HfO₂'s on silicon 0.9 to 2.3 eV too high. Nine of the alloy channels weren't compared, SiGe among them. The channel's gap, which the barrier for electrons subtracts, is unchecked, as are the density, the permittivity and the bonds.", "properties": {}}, "caveats": ["By our own rule, a cell is partly crystallised if its cations' strongest Bragg peak is over half a perfect crystal's. Glassy ones have 0.15 to 0.4 of it, and some lie between.", "The hybrid's gaps of these glasses can miss those of real films by about 2 eV either way. Silica's is 9.9 eV against a measured 8.9 (Afanas'ev and Stesmans, 2000)."], "quench_ps": 14.7, "partly_crystallised": false, "density_g_cm3": 1.94, "optical_permittivity_zz": 2.162, "gap_ev": {"r2scan": 4.894, "hse06": 6.097, "dielectric_dependent_pbe0": 8.998, "dielectric_dependent_pbe0_with_vibrations": 8.715}, "cations": {"B": {"anions_around": 3.042, "median_bond_angstrom": 1.366}, "Zn": {"anions_around": 3.4, "median_bond_angstrom": 1.955}}, "largest_force_left_ev_angstrom": 0.058, "structure_from_learned_potential": {"lattice_angstrom": [[12.1, 0.0, 0.0], [0.0, 12.1, 0.0], [0.0, 0.0, 12.1]], "sites_fractional": [["B", 0.594, 0.4448, 0.1407], ["B", 0.8915, 0.9223, 0.3145], ["B", 0.6345, 0.9645, 0.0102], ["O", 0.6625, 0.9813, 0.1188], ["O", 0.7249, 0.7546, 0.4525], ["B", 0.9745, 0.257, 0.2499], ["B", 0.6551, 0.5688, 0.4825], ["B", 0.1363, 0.9154, 0.6793], ["O", 0.5411, 0.8057, 0.494], ["O", 0.2012, 0.4348, 0.4205], ["O", 0.9444, 0.5581, 0.849], ["B", 0.24, 0.8788, 0.4361], ["O", 0.0949, 0.0243, 0.0191], ["O", 0.6, 0.2355, 0.9104], ["O", 0.5886, 0.0973, 0.4808], ["O", 0.8838, 0.5142, 0.0706], ["O", 0.128, 0.5319, 0.7867], ["B", 0.3735, 0.7732, 0.9127], ["B", 0.5309, 0.3074, 0.9924], ["O", 0.9691, 0.5592, 0.2935], ["B", 0.8582, 0.4289, 0.0037], ["O", 0.4588, 0.9781, 0.7148], ["O", 0.4082, 0.071, 0.5522], ["O", 0.8889, 0.8554, 0.4064], ["O", 0.9801, 0.5384, 0.6585], ["B", 0.5534, 0.1496, 0.975], ["O", 0.3566, 0.6323, 0.167], ["O", 0.9848, 0.1998, 0.1487], ["O", 0.3108, 0.8238, 0.148], ["B", 0.0144, 0.5416, 0.7659], ["O", 0.0334, 0.0902, 0.4926], ["O", 0.3064, 0.7198, 0.688], ["O", 0.1751, 0.9708, 0.4336], ["B", 0.3559, 0.0764, 0.2923], ["O", 0.1964, 0.0077, 0.7127], ["O", 0.4485, 0.3608, 0.9174], ["B", 0.8369, 0.7603, 0.4314], ["O", 0.1002, 0.4002, 0.5829], ["O", 0.7966, 0.4421, 0.9098], ["B", 0.6997, 0.617, 0.6875], ["B", 0.0206, 0.4642, 0.2615], ["O", 0.3052, 0.3728, 0.2661], ["B", 0.6805, 0.0439, 0.5188], ["B", 0.4238, 0.0783, 0.6646], ["O", 0.6815, 0.452, 0.2127], ["O", 0.7709, 0.102, 0.555], ["O", 0.7194, 0.2926, 0.5548], ["B", 0.5076, 0.3429, 0.4338], ["B", 0.0912, 0.9963, 0.5064], ["B", 0.8474, 0.6207, 0.0457], ["O", 0.5528, 0.6099, 0.4567], ["B", 0.6514, 0.8324, 0.4891], ["Zn", 0.8073, 0.817, 0.0229], ["B", 0.3493, 0.2805, 0.3176], ["O", 0.7075, 0.5081, 0.4006], ["B", 0.4072, 0.5405, 0.1211], ["O", 0.3888, 0.685, 0.517], ["O", 0.3193, 0.1816, 0.2742], ["B", 0.0173, 0.4772, 0.5731], ["O", 0.4406, 0.0499, 0.3619], ["O", 0.0395, 0.2105, 0.9594], ["O", 0.9737, 0.192, 0.3406], ["O", 0.143, 0.8198, 0.7409], ["Zn", 0.4799, 0.2867, 0.7717], ["O", 0.4108, 0.7331, 0.0096], ["B", 0.0646, 0.2882, 0.8638], ["O", 0.6158, 0.3437, 0.7156], ["B", 0.77, 0.9685, 0.1583], ["B", 0.044, 0.181, 0.4287], ["O", 0.9617, 0.3675, 0.2518], ["B", 0.9709, 0.2486, 0.0484], ["B", 0.941, 0.5731, 0.4025], ["O", 0.7638, 0.5617, 0.7603], ["O", 0.2874, 0.8371, 0.343], ["O", 0.4493, 0.8368, 0.8493], ["Zn", 0.6187, 0.7924, 0.8302], ["O", 0.3539, 0.488, 0.0367], ["O", 0.8513, 0.9639, 0.079], ["O", 0.1324, 0.4599, 0.2383], ["O", 0.5071, 0.5145, 0.1628], ["B", 0.8226, 0.5582, 0.8579], ["O", 0.1817, 0.1208, 0.8698], ["O", 0.9723, 0.487, 0.47], ["O", 0.0167, 0.2756, 0.7669], ["O", 0.6989, 0.5667, 0.5848], ["O", 0.401, 0.1668, 0.7249], ["B", 0.3664, 0.4365, 0.9385], ["B", 0.7935, 0.2099, 0.5776], ["O", 0.9892, 0.9541, 0.2769], ["O", 0.8946, 0.6648, 0.4439], ["B", 0.4967, 0.7006, 0.4902], ["B", 0.6268, 0.3334, 0.6034], ["B", 0.3172, 0.7446, 0.5778], ["O", 0.8345, 0.2095, 0.8042], ["O", 0.7883, 0.953, 0.2679], ["O", 0.599, 0.3786, 0.0515], ["B", 0.4115, 0.938, 0.8067], ["B", 0.2365, 0.0382, 0.8135], ["O", 0.4892, 0.2067, 0.0471], ["O", 0.8961, 0.2378, 0.6191], ["O", 0.066, 0.9275, 0.5938], ["O", 0.3245, 0.9857, 0.8611], ["O", 0.309, 0.9969, 0.2278], ["O", 0.795, 0.6392, 0.9433], ["O", 0.298, 0.4629, 0.8525], ["O", 0.5344, 0.3585, 0.5423], ["Zn", 0.7266, 0.3165, 0.8311], ["B", 0.2135, 0.4237, 0.3076], ["B", 0.3017, 0.8857, 0.2418], ["O", 0.4123, 0.2864, 0.4112], ["O", 0.6887, 0.9321, 0.5246], ["B", 0.1855, 0.4561, 0.843], ["O", 0.8964, 0.3245, 0.0263], ["O", 0.2704, 0.7527, 0.8747], ["B", 0.6541, 0.4484, 0.3227], ["O", 0.5695, 0.04, 0.9563], ["B", 0.4785, 0.0727, 0.4653], ["B", 0.3559, 0.7287, 0.1111], ["B", 0.1408, 0.3636, 0.4838], ["B", 0.1102, 0.1077, 0.9552], ["O", 0.1249, 0.2582, 0.446], ["O", 0.1361, 0.3662, 0.8959], ["O", 0.2544, 0.8283, 0.5365], ["O", 0.6405, 0.7101, 0.7083], ["O", 0.6707, 0.8714, 0.9543], ["B", 0.2373, 0.7635, 0.7658], ["O", 0.5683, 0.3771, 0.3461], ["B", 0.9119, 0.2369, 0.7319], ["O", 0.8609, 0.7067, 0.1123], ["Zn", 0.0016, 0.0002, 0.1354]]}, "structure_after_r2scan": {"lattice_angstrom": [[12.096, -0.174, -0.358], [-0.174, 11.865, -0.265], [-0.358, -0.265, 12.412]], "sites_fractional": [["B", 0.5901, 0.4355, 0.1501], ["B", 0.9133, 0.9111, 0.2894], ["B", 0.6443, 0.9709, 0.9996], ["O", 0.6879, 0.0006, 0.1012], ["O", 0.732, 0.7604, 0.4313], ["B", 0.9693, 0.2446, 0.2412], ["B", 0.6576, 0.5733, 0.4907], ["B", 0.1333, 0.9143, 0.674], ["O", 0.5591, 0.821, 0.4907], ["O", 0.1831, 0.4405, 0.417], ["O", 0.9488, 0.5638, 0.8488], ["B", 0.2398, 0.8751, 0.4446], ["O", 0.1117, 0.0288, 0.0147], ["O", 0.6083, 0.2411, 0.908], ["O", 0.5856, 0.1053, 0.4949], ["O", 0.8869, 0.5151, 0.0774], ["O", 0.1275, 0.5338, 0.7877], ["B", 0.3572, 0.7699, 0.9226], ["B", 0.5371, 0.3149, 0.9831], ["O", 0.955, 0.5497, 0.302], ["B", 0.8649, 0.4306, 0.0022], ["O", 0.4531, 0.9579, 0.7281], ["O", 0.4173, 0.0441, 0.5633], ["O", 0.9041, 0.8455, 0.3775], ["O", 0.9709, 0.5266, 0.663], ["B", 0.5587, 0.1543, 0.9657], ["O", 0.3551, 0.6201, 0.1683], ["O", 0.9869, 0.1954, 0.1385], ["O", 0.2892, 0.8068, 0.1619], ["B", 0.0127, 0.54, 0.7672], ["O", 0.0283, 0.0832, 0.4815], ["O", 0.3066, 0.7274, 0.6951], ["O", 0.1756, 0.9678, 0.4399], ["B", 0.3456, 0.0725, 0.3037], ["O", 0.1954, 0.009, 0.7132], ["O", 0.4564, 0.3664, 0.9049], ["B", 0.8443, 0.7598, 0.4142], ["O", 0.0999, 0.405, 0.5801], ["O", 0.804, 0.445, 0.9078], ["B", 0.6993, 0.6238, 0.6915], ["B", 0.0011, 0.4548, 0.263], ["O", 0.2841, 0.3698, 0.2711], ["B", 0.6883, 0.0606, 0.5004], ["B", 0.4284, 0.0581, 0.6735], ["O", 0.6726, 0.4303, 0.2289], ["O", 0.7798, 0.1254, 0.535], ["O", 0.7173, 0.3122, 0.5567], ["B", 0.4955, 0.3472, 0.4431], ["B", 0.0888, 0.9923, 0.503], ["B", 0.8484, 0.6228, 0.0592], ["O", 0.5565, 0.6184, 0.4701], ["B", 0.6657, 0.8448, 0.464], ["Zn", 0.8053, 0.8071, 0.0146], ["B", 0.3322, 0.2825, 0.325], ["O", 0.6996, 0.5083, 0.4086], ["B", 0.4052, 0.5276, 0.1242], ["O", 0.4095, 0.7062, 0.5434], ["O", 0.3092, 0.1773, 0.2807], ["B", 0.0097, 0.4725, 0.5754], ["O", 0.431, 0.0535, 0.376], ["O", 0.0516, 0.2158, 0.962], ["O", 0.9782, 0.1735, 0.323], ["O", 0.1366, 0.8179, 0.732], ["Zn", 0.4839, 0.2864, 0.764], ["O", 0.3872, 0.7301, 0.0193], ["B", 0.0709, 0.2957, 0.8733], ["O", 0.6191, 0.3445, 0.7162], ["B", 0.7945, 0.9733, 0.1383], ["B", 0.0415, 0.1721, 0.4182], ["O", 0.9422, 0.3537, 0.2543], ["B", 0.9784, 0.2484, 0.044], ["B", 0.9329, 0.5671, 0.4083], ["O", 0.7586, 0.5743, 0.7711], ["O", 0.2823, 0.8284, 0.3542], ["O", 0.439, 0.8321, 0.869], ["Zn", 0.6005, 0.7935, 0.8251], ["O", 0.3576, 0.4775, 0.0311], ["O", 0.87, 0.9566, 0.061], ["O", 0.1109, 0.4517, 0.2362], ["O", 0.4988, 0.4951, 0.1769], ["B", 0.8295, 0.5637, 0.8611], ["O", 0.1864, 0.1273, 0.8693], ["O", 0.9593, 0.481, 0.4747], ["O", 0.021, 0.2827, 0.776], ["O", 0.7115, 0.5754, 0.5893], ["O", 0.41, 0.1526, 0.7298], ["B", 0.372, 0.4364, 0.93], ["B", 0.7962, 0.2337, 0.5733], ["O", 0.0138, 0.9305, 0.2545], ["O", 0.895, 0.6649, 0.4474], ["B", 0.5109, 0.716, 0.5036], ["B", 0.6255, 0.3427, 0.6067], ["B", 0.3256, 0.7549, 0.5909], ["O", 0.8383, 0.2072, 0.7949], ["O", 0.815, 0.9567, 0.2448], ["O", 0.6021, 0.3914, 0.0491], ["B", 0.4056, 0.9307, 0.8195], ["B", 0.2373, 0.0416, 0.8142], ["O", 0.4922, 0.2125, 0.0305], ["O", 0.8972, 0.264, 0.6245], ["O", 0.0633, 0.9255, 0.5867], ["O", 0.3224, 0.9872, 0.8647], ["O", 0.297, 0.986, 0.241], ["O", 0.8113, 0.6448, 0.9512], ["O", 0.3019, 0.4666, 0.8464], ["O", 0.5288, 0.3664, 0.5496], ["Zn", 0.7321, 0.312, 0.8286], ["B", 0.1941, 0.4227, 0.3075], ["B", 0.2887, 0.873, 0.2546], ["O", 0.3925, 0.2994, 0.4213], ["O", 0.7089, 0.9514, 0.4752], ["B", 0.1885, 0.463, 0.8452], ["O", 0.9068, 0.3259, 0.0179], ["O", 0.2554, 0.7509, 0.8731], ["B", 0.644, 0.4382, 0.3348], ["O", 0.5739, 0.0423, 0.9475], ["B", 0.4774, 0.0668, 0.4779], ["B", 0.3402, 0.7177, 0.1179], ["B", 0.1328, 0.3671, 0.4814], ["B", 0.1218, 0.1128, 0.9539], ["O", 0.1177, 0.2568, 0.4454], ["O", 0.1433, 0.3788, 0.9065], ["O", 0.2565, 0.8291, 0.5432], ["O", 0.629, 0.7102, 0.7059], ["O", 0.6684, 0.87, 0.9486], ["B", 0.23, 0.7639, 0.7642], ["O", 0.5572, 0.3679, 0.3579], ["B", 0.915, 0.2465, 0.7329], ["O", 0.8435, 0.7086, 0.1295], ["Zn", 0.0247, 0.9887, 0.1231]]}, "run_times": ["r²SCAN and HSE06 on the channel's crystal in our DFT code (8 atoms): 26 s on 16 vCPUs (Intel Xeon).", "melt, quench and vibrations of the glass with PET-MAD, 6 runs (130 atoms): 3,396 to 3,554 s each on 4 vCPUs (AMD EPYC).", "r²SCAN relaxation of the glass in our DFT code, 6 runs (130 atoms): 286 to 789 s each on 16 vCPUs (AMD EPYC).", "levels of the glass in our DFT code, once with HSE06 and twice with dielectric-dependent PBE0, 6 runs (130 atoms): 367 to 779 s each on 16 vCPUs (AMD EPYC, Intel Xeon).", "melt and quench of the insulator on the channel with PET-MAD, 10 runs (251 atoms): 706 to 3,174 s each on 16 vCPUs (AMD EPYC, Intel Xeon).", "r²SCAN relaxation of the stack in our DFT code, 10 runs (251 atoms): 131 to 275 s each on 16 vCPUs (AMD EPYC, Intel Xeon)."]}